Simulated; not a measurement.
{"formula": "ZrRh4Zn2Ga", "space_group": "P4/mmm", "property": "orbital make-up of the electronic states", "method": {"name": "r²SCAN, with Löwdin's projections of the states", "program": "our DFT code", "known_error": "In our tests on 61 crystals, our DFT code and VASP agreed within 0.05 eV on a centre and 1 point on a share nine times in ten, but another choice of orbitals often changes a share by 10 to 60% of itself, and typically moves a centre by 0.1 eV, or by 0.3 for an early metal's d and 0.7 for a metal's p."}, "notes": ["Our DFT code projects the states on free atoms' orbitals, made orthogonal by Löwdin's method, and our own script averages over energy, so counts and shares are approximate.", "A shell's centre is the mean energy of the middle 80% of its filled states, over all its element's atoms, and its marks are the means around their 10% and 90% points. Its count includes its share of the bonds, so a formally empty shell has one too.", "In our tests against measurement (in arXiv:1505.05245 and arXiv:2007.11150), r²SCAN put the d states of Zn and Cd 1.6 to 3.2 eV too high.", "Energies are from the Fermi level, and states are counted down to −12 eV, or −17 for Zr 4d, Zn 3d, Ga 4s and Ga 4p. A shell may have gaps between its marks, so its centre is a mean and needn't be a level. Weight in a distant band can pull a mark far out, and the centre too.", "Densities of states are of both spins, and are converged to about 5%, except beside narrow peaks and in dips. Those at the Fermi level are averaged over about 0.1 eV, so beside a steep edge they take in its tail.", "The rest of the states lies in shells that aren't named, such as most elements' outer s, or in no orbital, as between the atoms. Most metals' empty p shells aren't projected on, so their neighbours' counts and shares take in part of that weight."], "values": {"filled_shells": {"Zr 4d": {"electrons_per_atom": 3.0, "centre_eV": -3.12, "lower_mark_eV": -5.7, "upper_mark_eV": -1.0}, "Rh 4d": {"electrons_per_atom": 8.5, "centre_eV": -2.57, "lower_mark_eV": -4.7, "upper_mark_eV": -1.1}, "Zn 3d": {"electrons_per_atom": 10.0, "centre_eV": -7.12, "lower_mark_eV": -7.3, "upper_mark_eV": -6.4}, "Ga 4s": {"electrons_per_atom": 1.2, "centre_eV": -7.4, "lower_mark_eV": -9.0, "upper_mark_eV": -3.5}, "Ga 4p": {"electrons_per_atom": 2.4, "centre_eV": -3.85, "lower_mark_eV": -6.8, "upper_mark_eV": -1.0}}, "states_at_the_fermi_level_per_eV_per_atom": 0.23, "mean_states_per_eV_per_atom_in_ranges_from_the_fermi_level": {"−1.5 to 0 eV": 0.76, "−0.3 to 0 eV": 0.29, "0 to 0.3 eV": 0.17, "0 to 1.5 eV": 0.34}, "shares_at_the_fermi_level_percent": {"Rh 4d": 63, "Zr 4d": 12, "Ga 4p": 7, "Zn 3d": 1, "the rest": 17}, "states_at_the_fermi_level_per_eV_per_atom_of_its_element": {"Zr 4d": 0.22, "Rh 4d": 0.28, "Zn 3d": 0.005, "Ga 4s": 0.005, "Ga 4p": 0.13}}, "structure": {"cell": {"a": 4.293, "c": 6.212}, "sites": [["Zr", "1a", 0, 0, 0], ["Rh", "4i", 0, 0.5, 0.2639], ["Zn", "1b", 0, 0, 0.5], ["Zn", "1c", 0.5, 0.5, 0], ["Ga", "1d", 0.5, 0.5, 0.5]], "relaxed_in": "r²SCAN", "starting_structure": "a calculated one from the Open Quantum Materials Database"}, "ground_state": {"method": "r²SCAN", "program": "our DFT code", "energy_above_hull_meV_per_atom": 0, "magnetic_order": "none"}, "notes_on_the_results": {"notes": ["Within 1.5 eV of the Fermi level the density of states, per eV and atom and averaged over about 0.1 eV, is highest (1.60) at the lower end of that range. Within 1.5 eV of the Fermi level it is lowest (0.15) at +0.35 eV."]}, "run_times": {"this_property": ["Our DFT code, r²SCAN single point with density of states (8 atoms, 384 k-points, 2,475-point k-mesh for the density of states): 50 s on 4 vCPUs (AMD EPYC)."]}}